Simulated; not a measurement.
{"formula": "Ba3PbBr4F4", "space_group": "P4mm", "property": "spin–orbit splittings at the band edges", "method": {"name": "r²SCAN with spin–orbit coupling", "program": "dft", "known_error": "In our tests on 11 semiconductors with no atom heavier than tellurium, r²SCAN's split-off energies were typically 5% under the measured ones (in Carrier and Wei, arXiv:cond-mat/0403409), while its gaps are usually too narrow, and its spin splittings have had only one test against measurement (Sakano et al., arXiv:1205.3005)."}, "notes": ["The bands, and so the gap, were made self-consistent with spin–orbit coupling, with no atom moved.", "Coordinates of k are in the reciprocal axes of the conventional cell.", "The remaining notes are on the crystal's structure and ground state.", "Without spin–orbit coupling, the gap in r²SCAN+rVV10 of a halide of Tl or Pb is typically about 10% too narrow.", "With spin–orbit coupling a gap in r²SCAN+rVV10 is usually too narrow, so it needn't be nearer the real one than the gap without."], "structure": {"cell": {"a": 4.427, "c": 14.775}, "sites": [["Ba", "1a", 0, 0, 0], ["Ba", "1a", 0, 0, 0.4895], ["Ba", "1b", 0.5, 0.5, 0.6861], ["Pb", "1b", 0.5, 0.5, 0.1873], ["Br", "1a", 0, 0, 0.26], ["Br", "1a", 0, 0, 0.7673], ["Br", "1b", 0.5, 0.5, 0.4073], ["Br", "1b", 0.5, 0.5, 0.9184], ["F", "2c", 0.5, 0, 0.0966], ["F", "2c", 0.5, 0, 0.5875]], "relaxed_in": "r²SCAN+rVV10", "starting_structure": "a calculated one, made by putting other elements into a structure from the Materials Project or the Crystallography Open Database and relaxing it with the learned potential PET-OMat"}, "values": {"r²SCAN_gap_without_the_coupling_eV": 4.28, "r²SCAN_gap_with_the_coupling_eV": 3.62, "valence_top_at": "near k = (0.17, 0, 0.5)", "conduction_bottom_at": "near k = (0.5, 0.08, 0.5)", "valence_spin_splitting_meV": 110, "conduction_spin_splitting_meV": 280, "conduction_spin_splitting_coefficient_α_eV_Å": 1.2}, "ground_state": {"method": "r²SCAN+rVV10", "program": "dft", "energy_above_hull_meV_per_atom": 10, "magnetic_order": "none"}, "notes_on_the_results": {"notes": ["Without the coupling, neither edge is a threefold level that lies clear of the other bands, so no split-off energy is given.", "Spins at the valence edge: the band's two branches lie 106 meV apart. The edge is a valley away from the k-points at which time reversal makes them meet, so it has no linear coefficient.", "Spins at the conduction edge: the band's two branches lie 280 meV apart. The edge lies 0.118 Å⁻¹ from R, where time reversal makes them meet, and 70 meV lower than the band there. Near R they part by 2αk, with a linear coefficient α of 1.16 eV Å along [0 1 0], 0.24 along [1 0 0], and next to nothing at right angles to both. The spins turn the opposite way to k as k goes round the point, in Dresselhaus's pattern. Their component along any one axis makes up at most 69% of their squared length, with each direction of k weighted by its splitting squared. The points that are equivalent to it, or nearly, have other axes, and over them all the share is 50%. Rashba's pattern makes up 4% of the spins' squared length, with the same weights."]}, "run_times": {"this_property": ["r²SCAN single point, 2 runs (12 atoms): 11 s (32 k-points) and 24 s (144 k-points) on 4 vCPUs (Intel Xeon).", "r²SCAN single point with band energies, 2 runs (12 atoms, 32 k-points): 19 s (bands at 10 k-points) and 26 s (bands at 43 k-points) on 4 vCPUs (Intel Xeon).", "r²SCAN+SOC single point with band energies (12 atoms, 32 k-points, with a search for the band edges over many further k-points): 47 s on 16 vCPUs (Intel Xeon).", "Together these used 18 vCPU-minutes."]}}